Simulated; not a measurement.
{"formula": "CsSr2Cr2F11", "space_group": "I4/mmm", "property": "orbital make-up of the electronic states", "method": {"name": "r²SCAN+U (U = 1 eV on Cr), with Löwdin's projections of the states", "program": "our DFT code", "known_error": "In our tests on eleven compounds of Cr to Ni, VASP's U, which acts on other orbitals than our DFT code's, gave the d states 1 to 9 points more of the valence edge, in one made the lowest empty state another band's, and moved the d states' centre up by up to 0.4 eV and the anion's p down by up to 0.6 in the five where those were compared, while another choice of orbitals often changes a share by 10 to 60% of itself."}, "notes": ["Our DFT code projects the states on free atoms' orbitals, made orthogonal by Löwdin's method, and our own script averages over energy, so counts and shares are approximate.", "A shell's centre is the mean energy of the middle 80% of its filled states, over all its element's atoms, and its marks are the means around their 10% and 90% points. Its count includes its share of the bonds, so a formally empty shell has one too.", "What a shell has below the lowest energy that is counted, as in the 2s bands of N, O and F, is left out, so its count can be short.", "Energies are from the valence-band top, and states are counted down to −12 eV, or −17 for Cs 5p. A shell may have gaps between its marks, so its centre is a mean and needn't be a level. Weight in a distant band can pull a mark far out, and the centre too.", "The U lowers the filled states of the shell that it acts on and raises the empty ones, so these figures depend on its size.", "The shares of the highest filled and the lowest empty state are means over any states that are degenerate with them. Those within 0.3 eV can differ, since a flatter band nearby can outweigh that state.", "The rest of the states lies in shells that aren't named, such as most elements' outer s, or in no orbital, as between the atoms. Most metals' empty p shells aren't projected on, so their neighbours' counts and shares take in part of that weight.", "The empty d shell of Sr is projected on for the shares, and not for the counts.", "The empty d shell of Cs isn't projected on, so the other atoms' shares take in part of that weight.", "The d shell of Sr is wide enough to take in part of the neighbours' states, so its weight in the filled states can be too high.", "These states are calculated without spin–orbit coupling, which would split Cs 5p.", "The remaining notes are on the crystal's structure and ground state.", "In our tests on five chlorides and bromides, the gap in r²SCAN with a U was up to 1.5 eV too narrow. We have tested no fluoride, whose gap may be several eV too narrow.", "r²SCAN+U can choose the wrong magnetic order, or give one to a crystal that really has none."], "structure": {"cell": {"a": 5.815, "c": 14.97}, "sites": [["Cs", "2a", 0, 0, 0], ["Sr", "4d", 0, 0.5, 0.25], ["Cr", "4e", 0, 0, 0.3706], ["F", "2b", 0, 0, 0.5], ["F", "4e", 0, 0, 0.2452], ["F", "16m", 0.2306, 0.2306, 0.3596]], "relaxed_in": "r²SCAN+U (U = 1 eV on Cr)", "starting_structure": "a calculated one, made by putting other elements into a structure from the Materials Project or the Crystallography Open Database and relaxing it with the learned potential PET-OMat"}, "values": {"filled_shells": {"Cs 5p": {"electrons_per_atom": 6.0, "centre_eV": -5.76, "lower_mark_eV": -6.0, "upper_mark_eV": -4.0}, "Cr 3d": {"electrons_per_atom": 3.9, "centre_eV": -1.98, "lower_mark_eV": -5.0, "upper_mark_eV": 0.0}, "F 2p": {"electrons_per_atom": 5.7, "centre_eV": -3.53, "lower_mark_eV": -4.9, "upper_mark_eV": -2.4}}, "shares_within_0.3_eV_of_the_valence_band_top_percent": {"Cr 3d": 71, "F 2p": 25, "Sr 4d": 1, "the rest": 3}, "shares_within_0.3_eV_of_the_conduction_band_bottom_percent": {"Cr 3d": 74, "F 2p": 18, "the rest": 7}, "shares_of_the_highest_filled_state_percent": {"Cr 3d": 71, "F 2p": 26, "Sr 4d": 1, "the rest": 2}, "shares_of_the_lowest_empty_state_percent": {"Cr 3d": 76, "F 2p": 14, "Sr 4d": 1, "the rest": 9}}, "ground_state": {"method": "r²SCAN+U", "program": "our DFT code", "energy_above_hull_meV_per_atom": 2, "magnetic_order": "antiferromagnetic"}, "notes_on_the_results": {"notes": ["The highest energy at which Cs 5p holds most of the states is −5.84 eV, and the next band begins 0.10 eV above that."]}, "run_times": {"this_property": ["Our DFT code, r²SCAN+U single point with density of states, 2 runs (16 atoms, 5×5×5 k-mesh, 10×10×10 k-mesh for the density of states, spin-polarised): 60 to 68 s each on 16 vCPUs (AMD EPYC).", "Of these, the runs added for the analysis of the shells (methods run: r²SCAN+U) used 18 vCPU-minutes.", "Of these, the runs added for the analysis of the band edges (methods run: r²SCAN+U) used 16 vCPU-minutes.", "A calculation may also rest on runs that weren't added for it."]}}